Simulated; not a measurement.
{"series": "Core levels of the products of the adsorption of HfCl4 on metals with adsorbed O", "what_changes": "the metal, with its usual cover of O", "about": "These values are gathered from the members' own records, and the series may have further members that aren't given here. A pair of members is compared in the methods that have both. The methods disagree on it if two put it in opposite orders, each by more than any stated margin, and it's otherwise too close to tell if one is within that margin. Signs are counted likewise. A percentage is null where the mean size is within the margin. Agreement between methods doesn't show that they're right.", "quantities": [{"quantity": "Hf 4f7/2 binding energy from the Fermi level, in eV", "methods_and_checks": ["Plane-wave PAW DFT in VASP 6.6.1, as the difference of total energies with and without a core hole, corrected on a surface for the hole's periodic images. Each functional takes the same structure, which r²SCAN+rVV10 in our DFT code relaxed, mostly from a learned potential's proposal. Each element's binding energies are tied to one measured line, so the functionals' agreement on their size shows little, and it's their changes between members that test them. The runs have a frozen core, and on our test molecules r²SCAN's 2p shifts of Al, Si, P and S were on average 6 to 7% larger than all-electron PySCF's, by up to 0.6 eV, and some metals' were off by as large a share or more. A small shift whose initial- and final-state parts nearly cancel can be off by a larger one. A member with unlike atoms of an element gives the sort that its note names. Unless the quantity names an element, that atom can be of another element from one member to the next, as the one that binds comes first. Outside metals each face has its own zero, its vacuum level, so a change of binding energy between faces includes that of their potentials, and spectra wouldn't show it as it stands. Members can differ in their site and coverage, and their own records have the known errors."], "members": [{"member": "Mo(110), with half a layer of O in threefold hollows (2×1)", "note": "4f7/2 of Hf in Cl3Hf, bonded to 3 Cl, and to 2 O of the surface; its sort is unchecked against measurements", "r²SCAN": 16.48, "RPBE": 16.28, "PBEsol": 16.17}, {"member": "W(110), with half a layer of O in threefold hollows (2×1)", "note": "4f7/2 of Hf in Cl3Hf, bonded to 3 Cl, and to 2 O of the surface; its sort is unchecked against measurements", "r²SCAN": 16.56, "RPBE": 16.37, "PBEsol": 16.24}], "agreement": {"margin": 0.1, "all methods": {"on_each_member's_sign": {"agree": 2, "disagree": 0}, "on_each_pair's_order": {"agree": 0, "disagree": 0, "too_close_to_tell": 1}}, "RPBE against r²SCAN": {"on_each_member's_sign": {"agree": 2, "disagree": 0}, "on_each_pair's_order": {"agree": 0, "disagree": 0, "too_close_to_tell": 1}, "mean_difference": -0.195, "mean_absolute_difference_as_percent_of_the_mean_size": 1.2, "mean_absolute_difference_in_changes_between_members_as_percent_of_their_mean_size": null}, "PBEsol against r²SCAN": {"on_each_member's_sign": {"agree": 2, "disagree": 0}, "on_each_pair's_order": {"agree": 0, "disagree": 0, "too_close_to_tell": 1}, "mean_difference": -0.315, "mean_absolute_difference_as_percent_of_the_mean_size": 1.9, "mean_absolute_difference_in_changes_between_members_as_percent_of_their_mean_size": null}}}, {"quantity": "shift from free HfCl4's Hf bonded to 4 Cl, in eV", "methods_and_checks": ["Plane-wave PAW DFT in VASP 6.6.1, as the difference of total energies with and without a core hole, corrected on a surface for the hole's periodic images. Each functional takes the same structure, which r²SCAN+rVV10 in our DFT code relaxed, mostly from a learned potential's proposal. Each element's binding energies are tied to one measured line, so the functionals' agreement on their size shows little, and it's their changes between members that test them. The runs have a frozen core, and on our test molecules r²SCAN's 2p shifts of Al, Si, P and S were on average 6 to 7% larger than all-electron PySCF's, by up to 0.6 eV, and some metals' were off by as large a share or more. A small shift whose initial- and final-state parts nearly cancel can be off by a larger one. A member with unlike atoms of an element gives the sort that its note names. Unless the quantity names an element, that atom can be of another element from one member to the next, as the one that binds comes first. Outside metals each face has its own zero, its vacuum level, so a change of binding energy between faces includes that of their potentials, and spectra wouldn't show it as it stands. Members can differ in their site and coverage, and their own records have the known errors."], "members": [{"member": "Mo(110), with half a layer of O in threefold hollows (2×1)", "note": "4f7/2 of Hf in Cl3Hf, bonded to 3 Cl, and to 2 O of the surface; counted from free HfCl4's Hf bonded to 4 Cl; its sort is unchecked against measurements", "r²SCAN": -2.7, "RPBE": -2.73, "PBEsol": -2.57}, {"member": "W(110), with half a layer of O in threefold hollows (2×1)", "note": "4f7/2 of Hf in Cl3Hf, bonded to 3 Cl, and to 2 O of the surface; counted from free HfCl4's Hf bonded to 4 Cl; its sort is unchecked against measurements", "r²SCAN": -2.62, "RPBE": -2.67, "PBEsol": -2.5}], "agreement": {"margin": 0.1, "all methods": {"on_each_member's_sign": {"agree": 2, "disagree": 0}, "on_each_pair's_order": {"agree": 0, "disagree": 0, "too_close_to_tell": 1}}, "RPBE against r²SCAN": {"on_each_member's_sign": {"agree": 2, "disagree": 0}, "on_each_pair's_order": {"agree": 0, "disagree": 0, "too_close_to_tell": 1}, "mean_difference": -0.04, "mean_absolute_difference_as_percent_of_the_mean_size": 1.5, "mean_absolute_difference_in_changes_between_members_as_percent_of_their_mean_size": null}, "PBEsol against r²SCAN": {"on_each_member's_sign": {"agree": 2, "disagree": 0}, "on_each_pair's_order": {"agree": 0, "disagree": 0, "too_close_to_tell": 1}, "mean_difference": 0.125, "mean_absolute_difference_as_percent_of_the_mean_size": 4.7, "mean_absolute_difference_in_changes_between_members_as_percent_of_their_mean_size": null}}}, {"quantity": "Cl 2p3/2 binding energy from the Fermi level, in eV", "methods_and_checks": ["Plane-wave PAW DFT in VASP 6.6.1, as the difference of total energies with and without a core hole, corrected on a surface for the hole's periodic images. Each functional takes the same structure, which r²SCAN+rVV10 in our DFT code relaxed, mostly from a learned potential's proposal. Each element's binding energies are tied to one measured line, so the functionals' agreement on their size shows little, and it's their changes between members that test them. The runs have a frozen core, and on our test molecules r²SCAN's 2p shifts of Al, Si, P and S were on average 6 to 7% larger than all-electron PySCF's, by up to 0.6 eV, and some metals' were off by as large a share or more. A small shift whose initial- and final-state parts nearly cancel can be off by a larger one. A member with unlike atoms of an element gives the sort that its note names. Unless the quantity names an element, that atom can be of another element from one member to the next, as the one that binds comes first. Outside metals each face has its own zero, its vacuum level, so a change of binding energy between faces includes that of their potentials, and spectra wouldn't show it as it stands. Members can differ in their site and coverage, and their own records have the known errors."], "members": [{"member": "Mo(110), with half a layer of O in threefold hollows (2×1)", "note": "2p3/2 of Cl, bonded to 3 Mo of the surface; its sort is unchecked against measurements", "r²SCAN": 198.85, "RPBE": 198.89, "PBEsol": 198.95}, {"member": "W(110), with half a layer of O in threefold hollows (2×1)", "note": "2p3/2 of Cl, bonded to 3 W of the surface; its sort is unchecked against measurements", "r²SCAN": 199.26, "RPBE": 199.32, "PBEsol": 199.35}], "agreement": {"margin": 0.1, "all methods": {"on_each_member's_sign": {"agree": 2, "disagree": 0}, "on_each_pair's_order": {"agree": 1, "disagree": 0}}, "RPBE against r²SCAN": {"on_each_member's_sign": {"agree": 2, "disagree": 0}, "on_each_pair's_order": {"agree": 1, "disagree": 0}, "mean_difference": 0.05, "mean_absolute_difference_as_percent_of_the_mean_size": 0.0, "mean_absolute_difference_in_changes_between_members_as_percent_of_their_mean_size": 4.9}, "PBEsol against r²SCAN": {"on_each_member's_sign": {"agree": 2, "disagree": 0}, "on_each_pair's_order": {"agree": 1, "disagree": 0}, "mean_difference": 0.095, "mean_absolute_difference_as_percent_of_the_mean_size": 0.0, "mean_absolute_difference_in_changes_between_members_as_percent_of_their_mean_size": 2.4}}}, {"quantity": "shift from free HfCl4's Cl bonded to Hf, in eV", "methods_and_checks": ["Plane-wave PAW DFT in VASP 6.6.1, as the difference of total energies with and without a core hole, corrected on a surface for the hole's periodic images. Each functional takes the same structure, which r²SCAN+rVV10 in our DFT code relaxed, mostly from a learned potential's proposal. Each element's binding energies are tied to one measured line, so the functionals' agreement on their size shows little, and it's their changes between members that test them. The runs have a frozen core, and on our test molecules r²SCAN's 2p shifts of Al, Si, P and S were on average 6 to 7% larger than all-electron PySCF's, by up to 0.6 eV, and some metals' were off by as large a share or more. A small shift whose initial- and final-state parts nearly cancel can be off by a larger one. A member with unlike atoms of an element gives the sort that its note names. Unless the quantity names an element, that atom can be of another element from one member to the next, as the one that binds comes first. Outside metals each face has its own zero, its vacuum level, so a change of binding energy between faces includes that of their potentials, and spectra wouldn't show it as it stands. Members can differ in their site and coverage, and their own records have the known errors."], "members": [{"member": "Mo(110), with half a layer of O in threefold hollows (2×1)", "note": "2p3/2 of Cl, bonded to 3 Mo of the surface; counted from free HfCl4's Cl bonded to Hf; its sort is unchecked against measurements", "r²SCAN": -2.19, "RPBE": -2.23, "PBEsol": -2.03}, {"member": "W(110), with half a layer of O in threefold hollows (2×1)", "note": "2p3/2 of Cl, bonded to 3 W of the surface; counted from free HfCl4's Cl bonded to Hf; its sort is unchecked against measurements", "r²SCAN": -1.78, "RPBE": -1.84, "PBEsol": -1.65}], "agreement": {"margin": 0.1, "all methods": {"on_each_member's_sign": {"agree": 2, "disagree": 0}, "on_each_pair's_order": {"agree": 1, "disagree": 0}}, "RPBE against r²SCAN": {"on_each_member's_sign": {"agree": 2, "disagree": 0}, "on_each_pair's_order": {"agree": 1, "disagree": 0}, "mean_difference": -0.05, "mean_absolute_difference_as_percent_of_the_mean_size": 2.5, "mean_absolute_difference_in_changes_between_members_as_percent_of_their_mean_size": 4.9}, "PBEsol against r²SCAN": {"on_each_member's_sign": {"agree": 2, "disagree": 0}, "on_each_pair's_order": {"agree": 1, "disagree": 0}, "mean_difference": 0.145, "mean_absolute_difference_as_percent_of_the_mean_size": 7.3, "mean_absolute_difference_in_changes_between_members_as_percent_of_their_mean_size": 7.3}}}, {"quantity": "shift from the substrate's own line, of a surface atom that the species has changed, in eV", "methods_and_checks": ["Plane-wave PAW DFT in VASP 6.6.1, as the difference of total energies with and without a core hole, corrected on a surface for the hole's periodic images. Each functional takes the same structure, which r²SCAN+rVV10 in our DFT code relaxed, mostly from a learned potential's proposal. Each element's binding energies are tied to one measured line, so the functionals' agreement on their size shows little, and it's their changes between members that test them. The runs have a frozen core, and on our test molecules r²SCAN's 2p shifts of Al, Si, P and S were on average 6 to 7% larger than all-electron PySCF's, by up to 0.6 eV, and some metals' were off by as large a share or more. A small shift whose initial- and final-state parts nearly cancel can be off by a larger one. A member with unlike atoms of an element gives the sort that its note names. Unless the quantity names an element, that atom can be of another element from one member to the next, as the one that binds comes first. Outside metals each face has its own zero, its vacuum level, so a change of binding energy between faces includes that of their potentials, and spectra wouldn't show it as it stands. Members can differ in their site and coverage, and their own records have the known errors."], "members": [{"member": "Mo(110), with half a layer of O in threefold hollows (2×1)", "note": "3d5/2 of surface Mo bonded to O and 10 Mo, and to Cl of the species; its sort is unchecked against measurements", "r²SCAN": 0.09, "RPBE": 0.06, "PBEsol": 0.07}, {"member": "W(110), with half a layer of O in threefold hollows (2×1)", "note": "4f7/2 of surface W bonded to O and 10 W, and to Cl of the species; its sort is unchecked against measurements", "r²SCAN": 0.22, "RPBE": 0.19, "PBEsol": 0.19}], "agreement": {"margin": 0.1, "all methods": {"on_each_member's_sign": {"agree": 1, "disagree": 0, "too_close_to_tell": 1}, "on_each_pair's_order": {"agree": 1, "disagree": 0}}, "RPBE against r²SCAN": {"on_each_member's_sign": {"agree": 1, "disagree": 0, "too_close_to_tell": 1}, "on_each_pair's_order": {"agree": 1, "disagree": 0}, "mean_difference": -0.03, "mean_absolute_difference_as_percent_of_the_mean_size": 19.4, "mean_absolute_difference_in_changes_between_members_as_percent_of_their_mean_size": 0.0}, "PBEsol against r²SCAN": {"on_each_member's_sign": {"agree": 1, "disagree": 0, "too_close_to_tell": 1}, "on_each_pair's_order": {"agree": 1, "disagree": 0}, "mean_difference": -0.025, "mean_absolute_difference_as_percent_of_the_mean_size": 16.1, "mean_absolute_difference_in_changes_between_members_as_percent_of_their_mean_size": 7.7}}}]}